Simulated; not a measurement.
{"formula": "LaFePdSi2", "space_group": "I-4m2", "property": "altermagnetism and spin splitting", "method": {"name": "r²SCAN", "program": "dft", "known_error": "Its classing of a given order agreed with a second analysis for all 137 antiferromagnets in our tests, so it is as sure as the calculated order and structure."}, "notes": ["The remaining notes are on the crystal's structure and ground state.", "r²SCAN puts the magnetic metals Cr, Fe and Co too low in energy beside many of their compounds, so one that has been made can seem unstable, most of all where that element is among its competing phases.", "r²SCAN can give a metal moments that are too large, or that the real one lacks, and can choose the wrong order."], "caution": "The crystal's structure or ground state is in some doubt; see the notes after the results.", "structure": {"cell": {"a": 4.214, "c": 10.034}, "sites": [["La", "2a", 0, 0, 0], ["Fe", "2c", 0, 0.5, 0.25], ["Pd", "2d", 0, 0.5, 0.75], ["Si", "4e", 0, 0, 0.3753]], "relaxed_in": "r²SCAN", "starting_structure": "a calculated one from the Open Quantum Materials Database"}, "values": {"is_altermagnet": false, "largest_spin_moment_within_a_sphere_μB": 2.71}, "ground_state": {"method": "r²SCAN", "program": "dft", "energy_above_hull_meV_per_atom": 49, "magnetic_order": "antiferromagnetic"}, "notes_on_the_results": {"notes": ["In the calculated order, spins are opposed in all of the Fe–Fe pairs at 4.21 Å and in half at 5.84 Å. The real crystal's pattern can be another.", "It isn't an altermagnet, since a translation takes one spin's atoms to the other's, which makes the two spins' bands the same at every k-point. None of the orders that were searched is one.", "The remaining notes are on the crystal's structure and ground state.", "In its magnetic order, a distortion strains the crystal by up to 0.4%, which is averaged out in the structure that is given."]}}